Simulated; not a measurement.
{"series": "Capture at the (+2/+1) level of As on an anion's site, in several hosts", "what_changes": "the host", "about": "These values are gathered from the members' own records, and the series may have further members that aren't given here. A pair of members is compared in the methods that have both. The methods disagree on it if two put it in opposite orders, each by more than any stated margin, and it's otherwise too close to tell if one is within that margin. Signs are counted likewise. A percentage is null where the mean size is within the margin. Agreement between methods doesn't show that they're right.", "quantities": [{"quantity": "the level above the valence band, in eV", "methods_and_checks": ["DFT, in supercells of 120 to 224 sites, with the screened hybrid HSE06, r²SCAN with 1/ε∞ of exact exchange (DD-r²SCAN), the middle-range hybrid HISS and plain r²SCAN. Each has its own band edges and its own curves, along the line between the two charges' minima. A small v is a vacancy. HSE06's levels passed their lab check, missing 55 measured ones, mostly in Si, Ge and GaN, by 0.13 eV on average (10% of the gap), while HISS's and r²SCAN's failed it. HSE06's differences within a host missed by 0.14 eV, nearly their own mean size, its only three in oxides were about 0.4 eV too shallow, and no gate oxide or silicon nitride was checked."], "members": [{"member": "As_O in bixbyite In₂O₃", "note": "+2 is never the stable charge. Its own record has further notes. In As_O(+2), As has left its site.", "HSE06": 1.51, "DD-r²SCAN": 2.0, "HISS": 1.97, "r²SCAN": 0.87}, {"member": "As_O in monoclinic ZrO₂", "note": "Its own record has further notes. In As_O(+2), As has left its site. In As_O(+1), As has left its site.", "HSE06": 2.75, "DD-r²SCAN": 3.13, "HISS": 3.28, "r²SCAN": 2.06}, {"member": "As_N in wurtzite AlN", "note": "Its own record has further notes.", "HSE06": 0.62, "DD-r²SCAN": 1.03, "HISS": 0.91, "r²SCAN": 0.16}, {"member": "As_O in monoclinic HfO₂", "note": "Its own record has further notes. In As_O(+2), As has left its site. In As_O(+1), As has left its site.", "HSE06": 2.74, "DD-r²SCAN": 3.19, "HISS": 3.28, "r²SCAN": 2.02}, {"member": "As_N in β-Si₃N₄", "HSE06": 1.69, "DD-r²SCAN": 2.1, "HISS": 2.13, "r²SCAN": 0.98}, {"member": "As_O in α-Al₂O₃", "note": "+2 is never the stable charge.", "HSE06": 3.02, "DD-r²SCAN": 4.07, "HISS": 3.6, "r²SCAN": 2.29}], "agreement": {"margin": 0.03, "all methods": {"on_each_member's_sign": {"agree": 6, "disagree": 0}, "on_each_pair's_order": {"agree": 14, "disagree": 1}}, "DD-r²SCAN against HSE06": {"on_each_member's_sign": {"agree": 6, "disagree": 0}, "on_each_pair's_order": {"agree": 14, "disagree": 0, "too_close_to_tell": 1}, "mean_difference": 0.532, "mean_absolute_difference_as_percent_of_the_mean_size": 25.9, "mean_absolute_difference_in_changes_between_members_as_percent_of_their_mean_size": 21.6}, "HISS against HSE06": {"on_each_member's_sign": {"agree": 6, "disagree": 0}, "on_each_pair's_order": {"agree": 14, "disagree": 0, "too_close_to_tell": 1}, "mean_difference": 0.473, "mean_absolute_difference_as_percent_of_the_mean_size": 23.0, "mean_absolute_difference_in_changes_between_members_as_percent_of_their_mean_size": 10.9}, "r²SCAN against HSE06": {"on_each_member's_sign": {"agree": 6, "disagree": 0}, "on_each_pair's_order": {"agree": 14, "disagree": 0, "too_close_to_tell": 1}, "mean_difference": -0.658, "mean_absolute_difference_as_percent_of_the_mean_size": 32.0, "mean_absolute_difference_in_changes_between_members_as_percent_of_their_mean_size": 9.6}}}, {"quantity": "the mean of the two charges' relaxation energies, in eV", "methods_and_checks": ["DFT, in supercells of 120 to 224 sites, with the screened hybrid HSE06, r²SCAN with 1/ε∞ of exact exchange (DD-r²SCAN), the middle-range hybrid HISS and plain r²SCAN. Each has its own band edges and its own curves, along the line between the two charges' minima. A small v is a vacancy. These missed their lab check: 20 in HSE06, mostly in GaN, were too large by 0.17 eV on average (53% of their mean), as an offset and not a factor, though changes within a host were good to 28%."], "members": [{"member": "As_O in bixbyite In₂O₃", "note": "+2 is never the stable charge. Its own record has further notes. In As_O(+2), As has left its site.", "HSE06": 0.78, "DD-r²SCAN": 0.83, "HISS": 0.89, "r²SCAN": 0.68}, {"member": "As_O in monoclinic ZrO₂", "note": "Its own record has further notes. In As_O(+2), As has left its site. In As_O(+1), As has left its site.", "HSE06": 0.98, "DD-r²SCAN": 1.01, "HISS": 1.07, "r²SCAN": 0.9}, {"member": "As_N in wurtzite AlN", "note": "Its own record has further notes.", "HSE06": 0.67, "DD-r²SCAN": 0.71, "HISS": 0.75, "r²SCAN": 0.59}, {"member": "As_O in monoclinic HfO₂", "note": "Its own record has further notes. In As_O(+2), As has left its site. In As_O(+1), As has left its site.", "DD-r²SCAN": 0.95, "HISS": 0.99, "r²SCAN": 0.87}, {"member": "As_N in β-Si₃N₄", "DD-r²SCAN": 1.65, "r²SCAN": 1.42}, {"member": "As_O in α-Al₂O₃", "note": "+2 is never the stable charge.", "HSE06": 1.4, "DD-r²SCAN": 1.5, "HISS": 1.5, "r²SCAN": 1.35}]}, {"quantity": "the classical barrier to capturing an electron, in eV, where the level is in the gap and the curves give one under 2.5", "methods_and_checks": ["DFT, in supercells of 120 to 224 sites, with the screened hybrid HSE06, r²SCAN with 1/ε∞ of exact exchange (DD-r²SCAN), the middle-range hybrid HISS and plain r²SCAN. Each has its own band edges and its own curves, along the line between the two charges' minima. A small v is a vacancy. These missed their lab check: half of 16 in HSE06 were 0.12 to 2.3 eV where the measured activation energy is under 0.09, so a high one doesn't show that the real capture is slow."], "members": [{"member": "As_O in bixbyite In₂O₃", "note": "+2 is never the stable charge. Its own record has further notes. In As_O(+2), As has left its site. r²SCAN's rests on an extended curve.", "HSE06": 0.03, "r²SCAN": 0.0}, {"member": "As_O in monoclinic ZrO₂", "note": "Its own record has further notes. In As_O(+2), As has left its site. In As_O(+1), As has left its site."}, {"member": "As_N in wurtzite AlN", "note": "Its own record has further notes. HSE06's is over 2.5."}, {"member": "As_O in monoclinic HfO₂", "note": "Its own record has further notes. In As_O(+2), As has left its site. In As_O(+1), As has left its site."}, {"member": "As_N in β-Si₃N₄", "note": "HSE06's, HISS's and r²SCAN's rest on an extended curve."}, {"member": "As_O in α-Al₂O₃", "note": "+2 is never the stable charge."}]}, {"quantity": "the classical barrier to capturing a hole, in eV, where the level is in the gap and the curves give one under 2.5", "methods_and_checks": ["DFT, in supercells of 120 to 224 sites, with the screened hybrid HSE06, r²SCAN with 1/ε∞ of exact exchange (DD-r²SCAN), the middle-range hybrid HISS and plain r²SCAN. Each has its own band edges and its own curves, along the line between the two charges' minima. A small v is a vacancy. These missed their lab check: half of 16 in HSE06 were 0.12 to 2.3 eV where the measured activation energy is under 0.09, so a high one doesn't show that the real capture is slow."], "members": [{"member": "As_O in bixbyite In₂O₃", "note": "+2 is never the stable charge. Its own record has further notes. In As_O(+2), As has left its site. DD-r²SCAN's and HISS's rest on an extended curve.", "r²SCAN": 0.02}, {"member": "As_O in monoclinic ZrO₂", "note": "Its own record has further notes. In As_O(+2), As has left its site. In As_O(+1), As has left its site. HSE06's is not found, as the level stops moving."}, {"member": "As_N in wurtzite AlN", "note": "Its own record has further notes. DD-r²SCAN's and HISS's rest on an extended curve.", "HSE06": 0.0, "DD-r²SCAN": 0.05, "HISS": 0.02, "r²SCAN": 0.08}, {"member": "As_O in monoclinic HfO₂", "note": "Its own record has further notes. In As_O(+2), As has left its site. In As_O(+1), As has left its site."}, {"member": "As_N in β-Si₃N₄", "r²SCAN": 0.01}, {"member": "As_O in α-Al₂O₃", "note": "+2 is never the stable charge. DD-r²SCAN's rests on an extended curve."}]}]}